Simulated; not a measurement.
{"formula": "RbAlW2O8", "space_group": "P-3m1", "property": "electric field gradients and quadrupole couplings", "method": {"name": "r²SCAN", "program": "dft", "known_error": "In our tests on 74 crystals, 83 quadrupole couplings of various elements lay typically 10% from the measured ones, and within 25% four times in five, though small ones can be far off."}, "notes": ["The gradients are for atoms at rest. Vzz is the tensor's principal value of largest size. A coupling is the size of eQVzz/h, for the isotope's tabulated quadrupole moment Q (Stone, IAEA, INDC(NDS)-0833, 2021). A site's number counts its element's sites in the structure's order.", "Spin–orbit coupling is left out, which can move the gradients at and beside W. In our tests it moved some heavy elements' by next to nothing, and Bi's in Bi₂Se₃ by over half.", "We haven't compared a gradient at W with measurement, so the known error doesn't cover it.", "The remaining notes are on the crystal's structure and ground state.", "In a wide-gap oxide of Ti, V, Nb, Ta, Mo or W, the gap in r²SCAN is typically 0 to 15% below the measured edge of absorption, by our tests."], "values": {"sites": {"Rb": {"Vzz_1e21_V_per_m2": -3.66, "asymmetry": 0.0, "isotope": "87Rb", "quadrupole_coupling_size_MHz": 11.8, "highest_NQR_line_MHz": 5.91}, "Al": {"Vzz_1e21_V_per_m2": -0.048, "asymmetry": 0.0, "Vzz_axis": "along c", "isotope": "27Al", "quadrupole_coupling_size_MHz": 0.171, "highest_NQR_line_MHz": 0.051}, "W": {"Vzz_1e21_V_per_m2": 6.32, "asymmetry": 0.0}, "O1": {"Vzz_1e21_V_per_m2": 0.51, "asymmetry": 0.0, "isotope": "17O", "quadrupole_coupling_size_MHz": 0.316, "highest_NQR_line_MHz": 0.095}, "O2": {"Vzz_1e21_V_per_m2": 3.97, "asymmetry": 0.32, "isotope": "17O", "quadrupole_coupling_size_MHz": 2.46, "highest_NQR_line_MHz": 0.723}}}, "structure": {"cell": {"a": 5.585, "c": 7.458}, "sites": [["Rb", "1a", 0, 0, 0], ["Al", "1b", 0, 0, 0.5], ["W", "2d", "1/3", "2/3", 0.2775], ["O", "2d", "1/3", "2/3", 0.0443], ["O", "6i", 0.1578, 0.8422, 0.3514]], "relaxed_in": "r²SCAN", "starting_structure": "a calculated one from the Open Quantum Materials Database"}, "ground_state": {"method": "r²SCAN", "program": "dft", "energy_above_hull_meV_per_atom": 14, "magnetic_order": "none"}, "notes_on_the_results": {"notes": ["By Löwdin's projections, Al's p orbital along the axis of Vzz holds 0.44 electrons, and the two across it 0.42 each on average. These counts move charge from anions to cations, so they compare only between sites with like neighbours, and to about 0.03 electron. In our tests an imbalance of under 0.2 electron followed the gradient poorly."]}, "run_times": {"this_property": ["r²SCAN single point with electric field gradients (12 atoms, 240 k-points): 16 s on 4 vCPUs (Intel Xeon).", "r²SCAN single point (12 atoms, 240 k-points): 16 s on 4 vCPUs (Intel Xeon).", "Together these used 2.1 vCPU-minutes."]}}